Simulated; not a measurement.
{"formula": "Au6GaSn2", "space_group": "C2/m", "property": "Mössbauer parameters", "of": {"nucleus": "119Sn"}, "method": {"name": "r²SCAN", "program": "dft", "known_error": "In our tests its isomer shifts missed 27 measured ones by 0.12 mm/s on average, and its splittings were typically a quarter off, and too large for tin(II)."}, "notes": ["The parameters are for atoms at rest. Velocities are for the γ ray of 23.87 keV. The splitting has the sign of eQVzz, for the excited level's tabulated quadrupole moment Q of −132 mb (Stone, IAEA, INDC(NDS)-0833, 2021).", "The isomer shift is against CaSnO₃ or SnO₂, from the density at the nucleus by a straight line that is fitted to the measured shifts of 27 sites. How well it ranks similar crystals hasn't been tested.", "Spin–orbit coupling is left out, which can move the gradients at and beside Au and Sn. In our tests it moved some heavy elements' by next to nothing, and Bi's in Bi₂Se₃ by over half."], "structure": {"cell": {"a": 12.542, "b": 4.26, "c": 8.309, "beta": 120.04}, "sites": [["Au", "4i", 0.1157, 0, 0.807], ["Au", "4i", 0.2701, 0, 0.2937], ["Au", "4i", 0.3712, 0, 0.9546], ["Ga", "2a", 0, 0, 0], ["Sn", "4i", 0.1274, 0, 0.4665]], "relaxed_in": "r²SCAN", "starting_structure": "a calculated one from the Alexandria database"}, "values": {"sites": {"Sn": {"isomer_shift_mm_per_s": 2.39, "quadrupole_splitting_mm_per_s": 0.58, "Vzz_1e21_V_per_m2": -6.88, "asymmetry": 0.34, "Vzz_axis": "at 40° to its shortest bond (to Au)"}}}, "ground_state": {"method": "r²SCAN", "program": "dft", "energy_above_hull_meV_per_atom": 32, "magnetic_order": "none"}, "notes_on_the_results": {"notes": ["By Löwdin's projections, Sn's valence shell holds 1.68 s and 2.56 p electrons, of which the p orbital along the axis of Vzz holds 0.94 electrons, and the two across it 0.81 each on average. These counts move charge from anions to cations, so they compare only between sites with like neighbours, and to about 0.03 electron. In our tests an imbalance of under 0.2 electron followed the gradient poorly. In a few test crystals an s electron was worth about +3.6 mm/s of shift, and a p electron −0.4."]}, "run_times": {"this_property": ["r²SCAN single point with electric field gradients, 2 runs (9 atoms): 20 s (1,080 k-points) and 30 s (2,304 k-points) on 16 vCPUs (AMD EPYC).", "r²SCAN single point (9 atoms, 450 k-points): 18 s on 16 vCPUs (AMD EPYC).", "Together these used 18 vCPU-minutes."]}}